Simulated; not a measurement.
{"formula": "CuGa2Cl8", "space_group": "P2_1/c", "property": "effective masses", "method": {"name": "r²SCAN+rVV10 without spin–orbit coupling or phonons, as the bare bands' conductivity masses, averaged over each edge's carriers at 300 K", "program": "The DFT code and BoltzTraP2 26.3.1"}, "notes": ["The layers lie in the bc plane.", "A carrier's mass is the harmonic mean over directions.", "The distance to the next band is the least at one k-point, among the states within 0.1 eV of the edge.", "A density-of-states mass is that of one band with both spins which would hold as many carriers.", "The moments are held in their order, which a real crystal may have lost at 300 K. Another order, even of nearly the same energy, can halve or double a heavy mass.", "Values are capped at 50 mₑ. A heavier mass is only rough, and the interpolation's noise can make it far too light.", "Coordinates of k are in the reciprocal axes of the conventional cell.", "The remaining notes are on the crystal's structure and ground state.", "Without a U, the gap in r²SCAN+rVV10 of a compound with moments on an open d shell can be several times too narrow.", "r²SCAN+rVV10 can choose the wrong magnetic order, or give one to a crystal that really has none."], "caution": "Some of these results are doubtful; see the notes after them.", "structure": {"cell": {"a": 6.351, "b": 7.35, "c": 12.016, "beta": 93.21}, "sites": [["Cu", "2a", 0, 0, 0], ["Ga", "4e", 0.1895, 0.2374, 0.6919], ["Cl", "4e", 0.1328, 0.7309, 0.3942], ["Cl", "4e", 0.1716, 0.2259, 0.3687], ["Cl", "4e", 0.3046, 0.0042, 0.1142], ["Cl", "4e", 0.3543, 0.0064, 0.6372]], "relaxed_in": "r²SCAN+rVV10", "starting_structure": "a measured one from the Crystallography Open Database"}, "values": {"electron_mass_mₑ": "over 50", "electron_masses_by_direction_mₑ": {"at 30° from the normal to the bc plane": "over 50", "along b": "over 50", "at 3° from [10−1]": "over 50"}, "electron_mass_within_layers_mₑ": "over 50", "electron_density_of_states_mass_mₑ": 18, "effective_density_of_conduction_states_at_300_K_per_cm3": 1.9e+21, "conduction_bottom_at": "near k = (0.35, 0, 0.37)", "distance_to_the_next_conduction_band_of_its_spin_eV": 0.0, "distance_to_the_conduction_bottom_of_the_other_spin_eV": 3.26, "hole_mass_mₑ": 12, "hole_masses_by_direction_mₑ": {"along b": 4.9, "at 23° from [10−1]": 25, "at 11° from [101]": "over 50"}, "hole_mass_within_layers_mₑ": 8.8, "hole_density_of_states_mass_mₑ": 5.8, "effective_density_of_valence_states_at_300_K_per_cm3": 3.5e+20, "valence_top_at": "zone-boundary point k = (0.5, 0, 0)", "distance_to_the_next_valence_band_of_its_spin_eV": 0.0, "distance_to_the_valence_top_of_the_other_spin_eV": 0.1}, "ground_state": {"method": "r²SCAN+rVV10", "program": "dft", "energy_above_hull_meV_per_atom": 0, "magnetic_order": "ferromagnetic", "kind_of_order_is_decided_in_this_method": false}, "notes_on_the_results": {"notes": ["The conduction band comes within 0.02 eV of its bottom at the zone-boundary point k = (0.5, 0, 0) too.", "Electrons, whose edge lies at a point near k = (0.35, 0, 0.37): 99 mₑ at 30° from the normal to the bc plane, 160 along b and 380 at 3° from [10−1], with a harmonic mean of 160. Within the layers the mass runs from 160 mₑ along b to 220 along c, with a harmonic mean of 190. Their band comes within 0.02 eV of that edge at the zone-boundary point k = (0.5, 0, 0), where the gap counts as direct. Their density-of-states mass, that of one band with both spins which would hold as many carriers as all their valleys do, is 17.8 mₑ. At the edge's own wavevector, the next band of its spin lies 0.02 eV higher. Among the states within 0.1 eV of the edge, that vertical distance falls to zero. The other spin's edge lies about 3.26 eV higher.", "Holes, whose edge lies at the zone-boundary point k = (0.5, 0, 0): 4.93 mₑ along b, 25.1 at 23° from [10−1] and 75 at 11° from [101], with a harmonic mean of 11.7. Within the layers the mass runs from 4.93 mₑ along b to 41.6 along c, with a harmonic mean of 8.81. Their density-of-states mass, that of one band with both spins which would hold as many carriers as all their valleys do, is 5.80 mₑ. At the edge's own wavevector, the next band of its spin lies 0.04 eV lower. Among the states within 0.1 eV of the edge, that vertical distance falls to zero. The other spin's edge lies about 0.10 eV lower.", "HSE06 puts the conduction bottom near k = (0.33, 0, 0), so the electrons' masses may differ from these.", "HSE06 puts the valence top in the other spin, so the holes' masses may differ from these.", "The gap of these bands, 1.22 eV, is well under HSE06's, 2.97, but HSE06 can overstate the gaps of such compounds, so either may be the nearer.", "The remaining notes are on the crystal's structure and ground state.", "Its volume ends 5% smaller than in the measured structure from which it began. The calculation leaves out thermal and zero-point expansion.", "The magnetic order is undecided, since the lowest states are too close to rank with confidence."], "on_the_method": {"known_error": "We have no test on magnets or on bands as narrow as its electrons' and holes', whose masses depend strongly on the functional, and whose real carriers often hop as small polarons."}}, "run_times": {"this_property": ["r²SCAN+rVV10 single point with band energies, 5 runs (22 atoms, 72 k-points, spin-polarised): from 22 s (bands at 1 k-point) to 1.7 min (bands at 320 k-points) on 16 vCPUs (AMD EPYC), summing to 5.5 min.", "BoltzTraP2, band interpolation and Boltzmann transport (22 atoms, 17 bands, 120 irreducible k-points): 5 s on 4 vCPUs (AMD EPYC).", "Together these used 89 vCPU-minutes."]}}